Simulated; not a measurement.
{"formula": "KNa2AuS2", "space_group": "Pnnm", "property": "effective masses", "method": {"name": "r²SCAN+rVV10 without spin–orbit coupling or phonons, as the bare bands' conductivity masses, averaged over each edge's carriers at 300 K", "program": "The DFT code and BoltzTraP2 26.3.1", "known_error": "In our tests against HSE06 with spin–orbit coupling, r²SCAN's mean masses were 8% off for the electrons of 12 semiconductors and 13% off for the holes of nine, which were mostly too light."}, "notes": ["A carrier's mass is the harmonic mean over directions.", "The distance to the next band is the least at one k-point, among the states within 0.1 eV of the edge.", "Spin–orbit coupling on its heavy atoms can change the masses markedly.", "Spin–orbit coupling splits a degenerate valence top, and can make the holes' density-of-states mass lighter.", "Coordinates of k are in the reciprocal axes of the conventional cell.", "The remaining notes are on the crystal's structure and ground state.", "The gap in r²SCAN+rVV10 is typically 20 to 30% too narrow, by our tests.", "With spin–orbit coupling a gap in r²SCAN+rVV10 is usually too narrow, so it needn't be nearer the real one than the gap without."], "caution": "The crystal's structure or ground state is in some doubt; see the notes after the results.", "values": {"electron_mass_mₑ": 0.71, "electron_masses_by_direction_mₑ": {"along b": 0.58, "along c": 0.65, "along a": 1.0}, "electron_density_of_states_mass_mₑ": 1.9, "effective_density_of_conduction_states_at_300_K_per_cm3": 6.5e+19, "conduction_bottom_at": "near k = (0.31, 0.38, 0.5)", "distance_to_the_next_conduction_band_eV": 0.0, "hole_mass_mₑ": 1.6, "hole_masses_by_direction_mₑ": {"along a": 0.63, "along b": 3.9, "along c": 12}, "hole_density_of_states_mass_mₑ": 4.2, "effective_density_of_valence_states_at_300_K_per_cm3": 2.1e+20, "valence_top_at": "zone-boundary point k = (0.5, 0.5, 0)", "distance_to_the_next_valence_band_eV": 0.0}, "structure": {"cell": {"a": 7.41, "b": 7.565, "c": 5.025}, "sites": [["K", "2a", 0, 0, 0], ["Na", "4g", 0.362, 0.2612, 0], ["Au", "2c", 0, 0.5, 0], ["S", "4g", 0.2694, 0.6533, 0]], "relaxed_in": "r²SCAN+rVV10", "starting_structure": "a calculated one from the Alexandria database"}, "ground_state": {"method": "r²SCAN+rVV10", "program": "dft", "energy_above_hull_meV_per_atom": 28, "magnetic_order": "none"}, "notes_on_the_results": {"notes": ["Two bands meet at the valence top, to within 5 meV.", "The remaining notes are on the crystal's structure and ground state.", "The crystal's relaxation moved far from the starting structure."]}, "run_times": {"this_property": ["r²SCAN+rVV10 single point with band energies, 6 runs (12 atoms, 45 k-points): from 6 s (bands at 268 k-points) to 20 s (bands at 320 k-points) on 16 vCPUs, summing to 70 s.", "r²SCAN+rVV10 single point with band energies (12 atoms, 45 k-points, bands at 1 k-point): 9 s on 4 vCPUs (Intel Xeon).", "BoltzTraP2, band interpolation and Boltzmann transport (12 atoms, 6 bands, 774 irreducible k-points): 21 s on 4 vCPUs (AMD EPYC).", "Together these used 21 vCPU-minutes."]}}